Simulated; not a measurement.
{"series": "BH* → B* + H*, on the clean faces of conductors", "what_changes": "the face", "about": "These values are gathered from the members' own records, and the series may have further members that aren't given here. A pair of members is compared in the methods that have both. The methods disagree on it if two put it in opposite orders, each by more than any stated margin, and it's otherwise too close to tell if one is within that margin. Signs are counted likewise. A percentage is null where the mean size is within the margin. Agreement between methods doesn't show that they're right.", "quantities": [{"quantity": "the reaction's energy, in eV", "methods_and_checks": ["Plane-wave PAW DFT. rev-vdW-DF2 made the structures and vibrations, from starts that learned potentials proposed, and r²SCAN+rVV10, optB88-vdW and RPBE are single points on those structures. optB88-vdW is close kin to rev-vdW-DF2, so their agreement shows little, and RPBE has no dispersion, so it binds large fragments too weakly. A star marks what is adsorbed. Each fragment is alone in its cell on a clean face, where a film that grows is crowded and rough. Energies are electronic, with no zero-point energy unless they say so. Against 9 binding energies of H, O and small molecules on Ru, Rh and Ir, derived from measurements, the mean absolute error was 0.33 eV (29% of the mean size) in rev-vdW-DF2, 0.49 (43%) in r²SCAN+rVV10, 0.33 (29%) in optB88-vdW and 0.29 (25%) in RPBE. In rev-vdW-DF2, all of them were too strong. RPBE's error is mostly that of NH₃ and two alkanes, which it binds too weakly or not at all. In rev-vdW-DF2, 7 differences between them of over 0.2 eV (0.61 on average) were 25% off, and 100% had the right sign. So rev-vdW-DF2 missed our pass mark (0.2 eV and 25%, with differences under 50% off and 85% right in sign). Trends between faces are barely tested. No measured case had a halogen, a precursor or a large ligand, or was on Mo or a compound."], "members": [{"member": "Co(0001)", "rev-vdW-DF2": 0.25, "r²SCAN+rVV10": 0.33, "optB88-vdW": 0.33, "RPBE": 0.43}, {"member": "Cu(111)", "rev-vdW-DF2": 0.96, "r²SCAN+rVV10": 0.8, "optB88-vdW": 1.04, "RPBE": 1.09}, {"member": "Ir(100)", "rev-vdW-DF2": -0.44, "r²SCAN+rVV10": -0.6, "optB88-vdW": -0.38, "RPBE": -0.37}, {"member": "Ir(111)", "rev-vdW-DF2": 0.23, "r²SCAN+rVV10": 0.1, "optB88-vdW": 0.29, "RPBE": 0.34}, {"member": "Ir(211)", "rev-vdW-DF2": -0.45, "r²SCAN+rVV10": -0.62, "optB88-vdW": -0.36, "RPBE": -0.4}, {"member": "Mo(110)", "rev-vdW-DF2": -0.02, "r²SCAN+rVV10": -0.08, "optB88-vdW": 0.0, "RPBE": 0.01}, {"member": "Mo(111)", "rev-vdW-DF2": 0.05, "r²SCAN+rVV10": -0.05, "optB88-vdW": 0.07, "RPBE": 0.03}, {"member": "Mo(321)", "rev-vdW-DF2": -0.02, "r²SCAN+rVV10": -0.1, "optB88-vdW": -0.02, "RPBE": -0.04}, {"member": "Ni(111)", "rev-vdW-DF2": 0.35, "r²SCAN+rVV10": 0.3, "optB88-vdW": 0.42, "RPBE": 0.51}, {"member": "Pt(111)", "rev-vdW-DF2": 0.28, "r²SCAN+rVV10": 0.11, "optB88-vdW": 0.41, "RPBE": 0.46}, {"member": "Rh(100)", "rev-vdW-DF2": -0.35, "r²SCAN+rVV10": -0.41, "optB88-vdW": -0.35, "RPBE": -0.32}, {"member": "Rh(111)", "rev-vdW-DF2": 0.15, "r²SCAN+rVV10": 0.03, "optB88-vdW": 0.24, "RPBE": 0.28}, {"member": "Rh(211)", "rev-vdW-DF2": -0.29, "r²SCAN+rVV10": -0.34, "optB88-vdW": -0.3, "RPBE": -0.27}, {"member": "Ru(0001)", "rev-vdW-DF2": -0.09, "r²SCAN+rVV10": -0.19, "optB88-vdW": 0.0, "RPBE": 0.02}, {"member": "Ru(10-11)", "rev-vdW-DF2": -0.46, "r²SCAN+rVV10": -0.6, "optB88-vdW": -0.36, "RPBE": -0.37}, {"member": "Ru(10-15)", "rev-vdW-DF2": -0.26, "r²SCAN+rVV10": -0.33, "optB88-vdW": -0.25, "RPBE": -0.26}, {"member": "W(110)", "rev-vdW-DF2": 0.01, "r²SCAN+rVV10": -0.14, "optB88-vdW": 0.07, "RPBE": 0.05}], "agreement": {"margin": 0.05, "all methods but RPBE": {"on_each_member's_sign": {"agree": 11, "disagree": 1, "too_close_to_tell": 5}, "on_each_pair's_order": {"agree": 113, "disagree": 2, "too_close_to_tell": 21}}, "all methods": {"on_each_member's_sign": {"agree": 11, "disagree": 1, "too_close_to_tell": 5}, "on_each_pair's_order": {"agree": 112, "disagree": 3, "too_close_to_tell": 21}}, "r²SCAN+rVV10 against rev-vdW-DF2": {"on_each_member's_sign": {"agree": 12, "disagree": 0, "too_close_to_tell": 5}, "on_each_pair's_order": {"agree": 121, "disagree": 0, "too_close_to_tell": 15}, "mean_difference": -0.0994, "mean_absolute_difference_as_percent_of_the_mean_size": 39.7, "mean_absolute_difference_in_changes_between_members_as_percent_of_their_mean_size": 16.8}, "optB88-vdW against rev-vdW-DF2": {"on_each_member's_sign": {"agree": 12, "disagree": 0, "too_close_to_tell": 5}, "on_each_pair's_order": {"agree": 117, "disagree": 0, "too_close_to_tell": 19}, "mean_difference": 0.0559, "mean_absolute_difference_as_percent_of_the_mean_size": 20.8, "mean_absolute_difference_in_changes_between_members_as_percent_of_their_mean_size": 11.7}, "RPBE against rev-vdW-DF2": {"on_each_member's_sign": {"agree": 12, "disagree": 0, "too_close_to_tell": 5}, "on_each_pair's_order": {"agree": 116, "disagree": 1, "too_close_to_tell": 19}, "mean_difference": 0.0759, "mean_absolute_difference_as_percent_of_the_mean_size": 29.4, "mean_absolute_difference_in_changes_between_members_as_percent_of_their_mean_size": 19.1}}}, {"quantity": "the barrier, as the rise from the reactants to the highest of them, the top and the products, in eV", "methods_and_checks": ["Plane-wave PAW DFT. rev-vdW-DF2 made the structures and vibrations, from starts that learned potentials proposed, and r²SCAN+rVV10, optB88-vdW and RPBE are single points on those structures. optB88-vdW is close kin to rev-vdW-DF2, so their agreement shows little, and RPBE has no dispersion, so it binds large fragments too weakly. A star marks what is adsorbed. Each fragment is alone in its cell on a clean face, where a film that grows is crowded and rough. Energies are electronic, with no zero-point energy unless they say so. Against 15 barriers of small molecules on Ru, Rh, Ir and NiAl, derived from measurements (three are those of functionals that match molecular beams, one of them RPBE), the mean absolute error was 0.41 eV (46% of the mean size) in rev-vdW-DF2, 0.50 (55%) in r²SCAN+rVV10, 0.35 (39%) in optB88-vdW and 0.16 (18%) in RPBE. On average rev-vdW-DF2 put the 7 from the gas 0.56 eV (77%) too low, the 5 splittings on the surface 0.29 eV (31%) too low and the 3 recombinations 0.28 eV (22%) too high. In rev-vdW-DF2, 29 differences between them of over 0.2 eV (0.87 on average) were 58% off, and 86% had the right sign. So rev-vdW-DF2 missed our pass mark (0.2 eV and 25%, with differences under 50% off and 85% right in sign). RPBE met it. Trends between faces are barely tested. No measured case had a halogen, a precursor or a large ligand, or was on Mo or a silicide."], "members": [{"member": "Co(0001)", "rev-vdW-DF2": 0.66, "r²SCAN+rVV10": 0.79, "optB88-vdW": 0.74, "RPBE": 0.84}, {"member": "Cu(111)", "rev-vdW-DF2": 1.33, "r²SCAN+rVV10": 1.2, "optB88-vdW": 1.44, "RPBE": 1.47}, {"member": "Ir(100)", "note": "The saddle's mode hardly changes the reacting B–H distance, so it's mainly another motion, such as a turn, a slide or an approach to the slab.", "rev-vdW-DF2": 0.22, "r²SCAN+rVV10": 0.22, "optB88-vdW": 0.26, "RPBE": 0.26}, {"member": "Ir(111)", "rev-vdW-DF2": 0.4, "r²SCAN+rVV10": 0.27, "optB88-vdW": 0.48, "RPBE": 0.5}, {"member": "Ir(211)", "note": "The saddle's mode hardly changes the reacting B–H distance, so it's mainly another motion, such as a turn, a slide or an approach to the slab.", "rev-vdW-DF2": 0.24, "r²SCAN+rVV10": 0.23, "optB88-vdW": 0.28, "RPBE": 0.27}, {"member": "Mo(110)", "rev-vdW-DF2": 0.42, "r²SCAN+rVV10": 0.39, "optB88-vdW": 0.47, "RPBE": 0.44}, {"member": "Mo(111)", "rev-vdW-DF2": 0.48, "r²SCAN+rVV10": 0.43, "optB88-vdW": 0.53, "RPBE": 0.5}, {"member": "Mo(321)", "rev-vdW-DF2": 0.39, "r²SCAN+rVV10": 0.36, "optB88-vdW": 0.42, "RPBE": 0.39}, {"member": "Ni(111)", "rev-vdW-DF2": 0.8, "r²SCAN+rVV10": 0.74, "optB88-vdW": 0.88, "RPBE": 0.93}, {"member": "Pt(111)", "rev-vdW-DF2": 0.56, "r²SCAN+rVV10": 0.39, "optB88-vdW": 0.67, "RPBE": 0.73}, {"member": "Rh(100)", "note": "The saddle's mode hardly changes the reacting B–H distance, so it's mainly another motion, such as a turn, a slide or an approach to the slab.", "rev-vdW-DF2": 0.0, "r²SCAN+rVV10": 0.0, "optB88-vdW": 0.01, "RPBE": 0.01}, {"member": "Rh(111)", "rev-vdW-DF2": 0.49, "r²SCAN+rVV10": 0.39, "optB88-vdW": 0.57, "RPBE": 0.6}, {"member": "Rh(211)", "note": "In DFT a rough band between a minimum of the reactants and one of the products showed no saddle above both, so the top is the highest minimum on it.", "rev-vdW-DF2": 0.0, "r²SCAN+rVV10": 0.0, "optB88-vdW": 0.0, "RPBE": 0.0}, {"member": "Ru(0001)", "rev-vdW-DF2": 0.29, "r²SCAN+rVV10": 0.2, "optB88-vdW": 0.36, "RPBE": 0.38}, {"member": "Ru(10-11)", "rev-vdW-DF2": 0.09, "r²SCAN+rVV10": 0.0, "optB88-vdW": 0.19, "RPBE": 0.18}, {"member": "Ru(10-15)", "rev-vdW-DF2": 0.17, "r²SCAN+rVV10": 0.13, "optB88-vdW": 0.18, "RPBE": 0.18}, {"member": "W(110)", "rev-vdW-DF2": 0.53, "r²SCAN+rVV10": 0.42, "optB88-vdW": 0.62, "RPBE": 0.58}], "agreement": {"margin": 0.05, "all methods but RPBE": {"on_each_member's_sign": {"agree": 14, "disagree": 0, "too_close_to_tell": 3}, "on_each_pair's_order": {"agree": 109, "disagree": 1, "too_close_to_tell": 26}}, "all methods": {"on_each_member's_sign": {"agree": 14, "disagree": 0, "too_close_to_tell": 3}, "on_each_pair's_order": {"agree": 108, "disagree": 2, "too_close_to_tell": 26}}, "r²SCAN+rVV10 against rev-vdW-DF2": {"on_each_member's_sign": {"agree": 14, "disagree": 0, "too_close_to_tell": 3}, "on_each_pair's_order": {"agree": 111, "disagree": 0, "too_close_to_tell": 25}, "mean_difference": -0.0535, "mean_absolute_difference_as_percent_of_the_mean_size": 16.5, "mean_absolute_difference_in_changes_between_members_as_percent_of_their_mean_size": 22.2}, "optB88-vdW against rev-vdW-DF2": {"on_each_member's_sign": {"agree": 15, "disagree": 0, "too_close_to_tell": 2}, "on_each_pair's_order": {"agree": 123, "disagree": 0, "too_close_to_tell": 13}, "mean_difference": 0.0606, "mean_absolute_difference_as_percent_of_the_mean_size": 14.6, "mean_absolute_difference_in_changes_between_members_as_percent_of_their_mean_size": 11.6}, "RPBE against rev-vdW-DF2": {"on_each_member's_sign": {"agree": 15, "disagree": 0, "too_close_to_tell": 2}, "on_each_pair's_order": {"agree": 122, "disagree": 0, "too_close_to_tell": 14}, "mean_difference": 0.07, "mean_absolute_difference_as_percent_of_the_mean_size": 16.8, "mean_absolute_difference_in_changes_between_members_as_percent_of_their_mean_size": 19.9}}}]}